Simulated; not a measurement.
{"formula": "LaFe4As12", "space_group": "Im-3", "property": "plasma frequency and Fermi velocity", "method": {"name": "r²SCAN", "program": "The DFT code and BoltzTraP2 26.3.1", "known_error": "In our tests on 28 metals, its plasma frequencies missed the measured ones by 13% in the median and were mostly too high, most of all in the magnets Fe and FeSn, at 1.7 and 2.6 times the measured."}, "notes": ["BoltzTraP2 interpolated the bands from 119 irreducible k-points. The sums over the Fermi surface are at 300 K, without spin–orbit coupling. The plasma frequency is Drude's, unscreened. All electrons are taken to have one mean free path λ, which isn't calculated. Correlations that make electrons heavier are left out.", "These are the figures of the magnetic order that is given, and can change much with that order."], "caution": "The crystal's structure or ground state is in some doubt; see the notes after the results.", "structure": {"cell": {"a": 8.307}, "sites": [["La", "2a", 0, 0, 0], ["Fe", "8c", 0.25, 0.25, 0.25], ["As", "24g", 0, 0.1554, 0.3444]], "relaxed_in": "r²SCAN", "starting_structure": "a calculated one from the Materials Project"}, "values": {"plasma_frequency_eV": 1.14, "rms_fermi_velocity_1e5_m_per_s": 1.45, "resistivity_times_mean_free_path_1e-16_ohm_m2": 67.9, "spin_polarisation_of_current_percent": -53}, "ground_state": {"method": "r²SCAN", "program": "dft", "energy_above_hull_meV_per_atom": 0, "magnetic_order": "ferromagnetic"}, "notes_on_the_results": {"notes": ["The mean plasma frequency is 0.55 eV for the majority spin and 1.00 eV for the minority spin, which add in squares. In these sums the two spins have 0.01 and 0.39 states per eV and atom, with root-mean-square velocities of 5.49 and 1.28 × 10⁵ m/s. With one relaxation time, the current's spin polarisation is 53%, in favour of the minority spin.", "The remaining notes are on the crystal's structure and ground state.", "DFT often gives a metal weak moments that the real one lacks, so this one's may not be real.", "The ground state's Fermi level lies about 0.6 eV below a gap of about 0.5 eV, with 1 hole between them for every 17 atoms."]}, "run_times": {"this_property": ["r²SCAN single point with band energies, 5 runs (17 atoms, 8×8×8 k-mesh, spin-polarised): from 16 s (bands at 23 k-points) to 63 s (bands at 320 k-points) on 16 vCPUs (AMD EPYC), summing to 3.3 min.", "BoltzTraP2, band interpolation and Boltzmann transport, 3 runs (17 atoms, 13 bands): from 4 s (23 irreducible k-points) to 4 s (119 irreducible k-points) on 4 vCPUs (Intel Xeon), summing to 12 s.", "Together these used 53 vCPU-minutes."]}}